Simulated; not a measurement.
{"formula": "Rb3YF6", "space_group": "Fm-3m", "property": "effective masses", "method": {"name": "r²SCAN without spin–orbit coupling or phonons, as the bare bands' conductivity masses, averaged over each edge's carriers at 300 K", "program": "The DFT code and BoltzTraP2 26.3.1", "known_error": "In our tests against HSE06 with spin–orbit coupling, r²SCAN's mean masses were 8% off for the electrons of 12 semiconductors and 13% off for the holes of nine, which were mostly too light."}, "notes": ["The distance to the next band is the least at one k-point, among the states within 0.1 eV of the edge.", "The remaining notes are on the crystal's structure and ground state.", "The gap of a halide in r²SCAN is typically 25 to 35% too narrow, by our tests."], "caution": "Some of these results are doubtful; see the notes after them.", "values": {"electron_mass_mₑ": 0.55, "electron_density_of_states_mass_mₑ": 0.54, "effective_density_of_conduction_states_at_300_K_per_cm3": 1e+19, "conduction_bottom_at": "Γ", "distance_to_the_next_conduction_band_eV": 2.52, "hole_mass_mₑ": 2.1, "hole_density_of_states_mass_mₑ": 33, "effective_density_of_valence_states_at_300_K_per_cm3": 4.7e+21, "valence_top_at": "W", "distance_to_the_next_valence_band_eV": 0.0}, "structure": {"cell": {"a": 9.566}, "sites": [["Rb", "4a", 0, 0, 0], ["Rb", "8c", 0.25, 0.25, 0.25], ["Y", "4b", 0.5, 0.5, 0.5], ["F", "24e", 0.2745, 0, 0]], "relaxed_in": "r²SCAN", "starting_structure": "a calculated one from the Materials Cloud three-dimensional crystals database, as copied in the data set Massive Atomic Diversity"}, "ground_state": {"method": "r²SCAN", "program": "dft", "energy_above_hull_meV_per_atom": 66, "magnetic_order": "none"}, "notes_on_the_results": {"notes": ["The valence band comes within 0.02 eV of its top at Γ too.", "Two bands meet at the valence top.", "With spin–orbit coupling the valence top is at X, so the holes' masses may differ from these.", "The remaining notes are on the crystal's structure and ground state.", "Another structure of this formula, one built by analogy with a form of K₃YF₆, in space group P2_1/c, lies 57 meV per atom below the crystal."]}, "run_times": {"this_property": ["r²SCAN single point with band energies, 3 runs (10 atoms, 4×4×4 k-mesh): from 6 s (bands at 1 k-point) to 16 s (bands at 96 k-points) on 4 vCPUs (AMD EPYC), summing to 29 s.", "r²SCAN single point with band energies, 4 runs (10 atoms, 4×4×4 k-mesh): from 7 s to 17 s (both of those: bands at 320 k-points) on 16 vCPUs (AMD EPYC), summing to 41 s.", "BoltzTraP2, band interpolation and Boltzmann transport (10 atoms, 10 bands, 575 irreducible k-points): 17 s on 4 vCPUs (AMD EPYC).", "Together these used 14 vCPU-minutes."]}}